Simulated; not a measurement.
{"material": "HfO2 with Y on 6.25% of the cation sites and compensating vacancies on 1.56% of the O sites, as a (001) film at +1% biaxial strain", "series": ["Fluorite oxides with 2 Y on cation sites and 1 anion vacancy, in a cell of 32 formula units, as a (001) film at +1% strain: the host changes", "HfO2 with 2 X on cation sites and 1 anion vacancy, in a cell of 32 formula units, as a (001) film at +1% strain: the element X changes", "HfO2 with 2 Y on cation sites and 1 anion vacancy, in a cell of 32 formula units, as a (001) film: the strain changes"], "method": "Plane-wave PAW DFT in our DFT code, with static nuclei, in a neutral periodic cell of 32 formula units, Hf30Y2O63. Structures were searched with the learned potential PET-MAD, which also proposed the steps, and relaxed on r²SCAN+rVV10's forces at the k-point (¼, ¼, ¼). Values in r²SCAN, PBEsol and LDA are each relaxed again in that functional, on its own lattice, and HSE06's are single points on the r²SCAN+rVV10 structures. Energies, gaps and charges are taken on four k-points that include Γ, after a search for lower electronic states, which also tries spin in the main method, and in the others if the gap is narrow. A gap is between the last filled and the first empty level there, a defect's included. The smooth cutoff is centred at 570 eV, or 510 eV in HSE06. The film is a bulk cell with no surfaces, whose plane is held at this strain from the same composition's stress-free polar phase (positive is tensile). It can stretch and shear out of that plane. The polar phase's long axis is a, its polar and spacer layers alternate along b, and its polar axis is c. Space groups are those of the pure oxides. The starting state was tested for a plateau by relaxing its atoms further, towards 0.001 eV/Å, and then its cell if they moved, and any fall of over 0.5 meV per formula unit was kept. The reversed states and any minimum on a route weren't tested so. The cations are in one fixed quasi-random arrangement. Coordinations are Hoppe's effective ones, with their weighted bond lengths. The dopants' and vacancies' sites aren't searched again in the reversed state, so it can differ in energy. Uniform reversal is a climbing elastic band on which the rows of anions along c are held in step, as is the ions' net shift along a and b. The atoms are otherwise free. A barrier is its top over the starting state. That top wasn't tested for a second unstable direction, so a lower way may lie beside it. The polarisation is half the charge that a reversal moves along c, by Berry phases. Those phases, and the images' and the reversed state's energies, are at (¼, ¼, ¼). The steepest slope is the field along c at which the band's own path would run downhill throughout. Nothing is relaxed in a field, so it only estimates the intrinsic coercive field. Real films switch by nuclei and moving walls, at lower fields. The free path holds no atoms, and its barrier depends on the cell's size. It was searched with PET-MAD, on which its way between the saddles rests. The other methods have only the saddle that is highest in the main one.", "known_errors": ["The checks against measurements give mean differences, for r²SCAN+rVV10 unless another method is named. Our marks were set beforehand. A value's is in brackets, and changes between compositions or stresses have to be within 50% of their size, with 80% going the right way.", "The polarisation by the tetragonal route, against spontaneous ones inferred from Y-doped HfO2 films: 12% off on 3 values (mark 20%). This met our marks.", "That polarisation, against √3 times the remanent one of (111) HfO2 films with Ce, Y or Zr: 2.1 times as large on 5 values (mark 20%); the changes are 46% off; 2 of 2 go the right way. This missed our marks. A remanent value counts only the part of a film that is polar and switches.", "The steepest slope of a uniform reversal's energy against its polarisation, on the route where it's least, against the coercive fields along c of (111) HfO2 films with Ce, Y or Zr: 7.7 times as large on 5 values (mark 50%). This missed our marks. Films switch by nuclei and moving walls.", "Barriers have no measured values. Other dopants weren't checked, nor the effects of vacancies or strain.", "VASP's r²SCAN+rVV10 differs by 4% on 22 barriers (of 74 meV per formula unit on average).", "In undoped crystals, on 24 barriers (of 106 meV per formula unit on average), the differences from the RPA are 5% for r²SCAN+rVV10, 7% for r²SCAN, 5% for PBEsol, 9% for LDA and 12% for HSE06.", "The free path is searched twice, the second time harder, and the lower sound one is kept. ", "Our DFT code warns that the Berry phases' mesh is coarse, but 2×2×4 k-points changed 15 polarisations by 0.3% at most.", "Another quasi-random arrangement of the dopants changed 48 uniform barriers by 11% on average, and 37 meV per formula unit at most."], "doubts": ["Some of these results are doubtful; see the notes after them."], "starting_state": {"r²SCAN+rVV10": {"a_b_c_A": [5.297, 5.085, 5.042], "angles_deg": [89.7, 90.0, 90.0], "volume_per_cation_site_A3": 33.95, "by_element": {"Y": {"coordination": 6.3, "bond_A": 2.263, "bader_charge_e": 2.24}, "Hf": {"coordination": 6.6, "bond_A": 2.136, "bader_charge_e": 2.73}, "O": {"coordination": 3.4, "bond_A": 2.14, "bader_charge_e": -1.37}}, "mean_anion_shifts_from_fluorite_A": {"tetragonal_along_a": 0.352, "polar_along_c": 0.264, "antipolar_along_c": 0.267}, "mean_stress_in_the_plane_GPa": 4.5}, "gap_eV": {"r²SCAN+rVV10": 3.82, "HSE06": 4.94}}, "uniform_reversal": {"by the tetragonal structure": {"motion": "The threefold oxygens go back through their fluorite sites, and the same layers end polar.", "barrier_meV_per_formula_unit": {"r²SCAN+rVV10": 70.7, "PBEsol": 66.9, "LDA": 66.2, "HSE06": 68.0}, "polarisation_uC_per_cm2": {"r²SCAN+rVV10": 46.0, "r²SCAN": 44.0, "PBEsol": 46.6, "LDA": 49.2}, "steepest_slope_as_a_field_there_and_back_MV_per_cm": {"r²SCAN+rVV10": [14.2, 12.7], "PBEsol": [13.7, 12.2], "LDA": [13.8, 12.5]}, "reversed_state's_energy_meV_per_formula_unit": {"r²SCAN+rVV10": 16.9, "r²SCAN": 16.6, "PBEsol": 14.9, "LDA": 15.4}, "no_field": "In r²SCAN the band takes another way, or is too irregular for one.", "r²SCAN+rVV10": {"tetragonal_minimum": "none, so the band may pass by other structures", "anions'_mean_travel_against_the_cations_A": 0.519, "effective_charge_of_an_anion_over_that_travel_e": -1.91, "images": {"charge_switched_uC_per_cm2": [0.0, 6.1, 12.4, 19.4, 27.4, 36.8, 46.9, 57.2, 64.6, 72.4, 79.4, 85.9, 91.9], "energy_meV_per_formula_unit": [0.0, 7.2, 24.4, 44.4, 59.4, 65.4, 67.9, 70.5, 68.3, 57.6, 40.1, 23.9, 16.9], "largest_force_left_eV_per_A": 0.03}}, "top": {"r²SCAN+rVV10": {"a_b_c_A": [5.297, 5.085, 5.044], "angles_deg": [90.8, 90.1, 90.0], "volume_per_cation_site_A3": 33.96, "by_element": {"Y": {"coordination": 6.8, "bond_A": 2.274, "bader_charge_e": 2.25}, "Hf": {"coordination": 6.1, "bond_A": 2.127, "bader_charge_e": 2.73}, "O": {"coordination": 3.1, "bond_A": 2.134, "bader_charge_e": -1.37}}, "mean_anion_shifts_from_fluorite_A": {"tetragonal_along_a": 0.296, "polar_along_c": -0.056, "antipolar_along_c": -0.046}, "mean_stress_in_the_plane_GPa": 4.4}, "gap_eV": {"r²SCAN+rVV10": 4.25, "HSE06": 5.35}}}, "with the layers changing roles": {"motion": "The spacer layers turn polar as the polar ones turn into spacers. Halfway is the Pbcn structure, or the tetragonal one where the antipolar shift vanishes.", "barrier_meV_per_formula_unit": {"r²SCAN+rVV10": 37.7, "r²SCAN": 27.0, "PBEsol": 33.0, "LDA": 43.4, "HSE06": 25.6}, "HSE06_along_the_band": {"about": "The r²SCAN+rVV10 top is image 3, where the start is 0. HSE06 was run on each inner image whose r²SCAN+rVV10 energy over the start is positive and exceeds 80% of HSE06's at that top, and its highest counts as its top. Its own path wasn't relaxed.", "energy_by_image_meV_per_formula_unit": {"2": 20.6, "3": 25.6, "4": 16.6, "9": 9.3, "11": 14.1, "12": 19.5}}, "polarisation_uC_per_cm2": {"r²SCAN+rVV10": 45.9, "r²SCAN": 43.4, "PBEsol": 46.1, "LDA": 49.0}, "steepest_slope_as_a_field_there_and_back_MV_per_cm": {"r²SCAN+rVV10": [20.6, 17.7], "r²SCAN": [22.6, 19.5], "PBEsol": [23.5, 19.6], "LDA": [22.7, 19.6]}, "reversed_state's_energy_meV_per_formula_unit": {"r²SCAN+rVV10": 13.5, "r²SCAN": 12.8, "PBEsol": 13.7, "LDA": 15.2}, "antipolar_shift_near_halfway_A": {"r²SCAN+rVV10": 0.24, "r²SCAN": 0.24, "PBEsol": 0.24, "LDA": 0.23}, "r²SCAN+rVV10": {"note": "A structure on the way lies below both polar states, so they're only metastable against it.", "anions'_mean_travel_against_the_cations_A": 0.518, "effective_charge_of_an_anion_over_that_travel_e": -1.91, "images": {"charge_switched_uC_per_cm2": [0.0, 5.7, 12.7, 20.3, 28.7, 37.6, 44.8, 50.4, 55.9, 65.2, 73.2, 78.5, 83.1, 87.9, 91.8], "energy_meV_per_formula_unit": [0.0, 10.0, 29.0, 37.7, 30.8, 16.6, -4.8, -16.3, 7.4, 23.6, 19.0, 21.3, 25.2, 17.6, 13.5], "largest_force_left_eV_per_A": 0.06}}, "top": {"r²SCAN+rVV10": {"a_b_c_A": [5.297, 5.085, 5.099], "angles_deg": [89.9, 93.4, 90.0], "volume_per_cation_site_A3": 34.27, "by_element": {"Y": {"coordination": 6.5, "bond_A": 2.267, "bader_charge_e": 2.24}, "Hf": {"coordination": 6.3, "bond_A": 2.113, "bader_charge_e": 2.73}, "O": {"coordination": 3.2, "bond_A": 2.121, "bader_charge_e": -1.37}}, "mean_anion_shifts_from_fluorite_A": {"tetragonal_along_a": 0.363, "polar_along_c": 0.149, "antipolar_along_c": 0.229}, "mean_stress_in_the_plane_GPa": 0.4}, "gap_eV": {"r²SCAN+rVV10": 3.86, "HSE06": 5.0}}}, "across the cation planes": {"motion": "The threefold oxygens go on through a plane of cations, by the Pbcm structure. That moves charge the opposite way to the other two routes.", "barrier_meV_per_formula_unit": {"r²SCAN+rVV10": 167.1, "r²SCAN": 181.4, "PBEsol": 167.5, "LDA": 161.8, "HSE06": 198.1}, "polarisation_uC_per_cm2": {"r²SCAN+rVV10": 68.3, "r²SCAN": 69.7, "PBEsol": 67.9, "LDA": 67.2}, "steepest_slope_as_a_field_there_and_back_MV_per_cm": {"r²SCAN+rVV10": [18.1, 17.6], "r²SCAN": [19.0, 18.8], "PBEsol": [18.2, 18.0], "LDA": [18.6, 18.0]}, "reversed_state's_energy_meV_per_formula_unit": {"r²SCAN+rVV10": 3.5, "r²SCAN": 3.6, "PBEsol": 3.2, "LDA": 3.0}, "r²SCAN+rVV10": {"anions'_mean_travel_against_the_cations_A": 0.714, "effective_charge_of_an_anion_over_that_travel_e": -2.06, "images": {"charge_switched_uC_per_cm2": [0.0, 7.5, 17.4, 31.0, 48.3, 67.5, 87.1, 104.8, 118.9, 129.1, 136.6], "energy_meV_per_formula_unit": [0.0, 9.6, 44.5, 94.3, 144.9, 167.0, 146.1, 96.4, 44.5, 12.3, 3.5], "largest_force_left_eV_per_A": 0.06}}, "top": {"r²SCAN+rVV10": {"a_b_c_A": [5.297, 5.085, 4.911], "angles_deg": [91.0, 89.9, 90.0], "volume_per_cation_site_A3": 33.06, "by_element": {"Y": {"coordination": 6.2, "bond_A": 2.275, "bader_charge_e": 2.24}, "Hf": {"coordination": 6.2, "bond_A": 2.126, "bader_charge_e": 2.72}, "O": {"coordination": 3.1, "bond_A": 2.121, "bader_charge_e": -1.36}}, "mean_anion_shifts_from_fluorite_A": {"tetragonal_along_a": 0.354, "polar_along_c": 0.601, "antipolar_along_c": 0.601}, "mean_stress_in_the_plane_GPa": 4.7}, "gap_eV": {"r²SCAN+rVV10": 3.76, "HSE06": 4.82}}}}, "easiest_uniform_route": {"r²SCAN+rVV10": "with the layers changing roles", "LDA": "with the layers changing roles", "HSE06": "with the layers changing roles"}, "lowest_free_path_found": {"search": "PET-MAD relaxed 14 paths, towards 3 reversed states. The one that was kept, by its r²SCAN+rVV10 top, began as the route with the layers changing roles, taken as a moving front. It has 3 high summits in PET-MAD, of which r²SCAN+rVV10 refined 1.", "barrier_meV_per_formula_unit": {"r²SCAN+rVV10": 23.7, "r²SCAN": 16.7, "PBEsol": 20.7, "LDA": 28.7, "HSE06": 16.8}, "PET-MAD": {"deepest_well_on_the_way_under_both_polar_states_meV_per_formula_unit": 38}, "r²SCAN+rVV10": {"barrier_eV_per_cell": 0.76, "barrier_over_the_lowest_uniform_one": 0.63, "rows_of_oxygen_at_the_top": {"under a fifth of the way": 12, "on their way": 4, "over four fifths of the way": 0}}, "top": {"r²SCAN+rVV10": {"a_b_c_A": [5.297, 5.085, 5.078], "angles_deg": [89.8, 92.6, 90.0], "volume_per_cation_site_A3": 34.16, "by_element": {"Y": {"coordination": 6.5, "bond_A": 2.272, "bader_charge_e": 2.25}, "Hf": {"coordination": 6.4, "bond_A": 2.119, "bader_charge_e": 2.73}, "O": {"coordination": 3.3, "bond_A": 2.126, "bader_charge_e": -1.37}}, "mean_anion_shifts_from_fluorite_A": {"tetragonal_along_a": 0.37, "polar_along_c": 0.19, "antipolar_along_c": 0.257}, "mean_stress_in_the_plane_GPa": 1.5}, "gap_eV": {"r²SCAN+rVV10": 4.18, "HSE06": 5.32}}}, "changes": {"from": "HfO2 with Y on 6.25% of the cation sites and compensating vacancies on 1.56% of the O sites, as a (001) film at 0% biaxial strain", "the barrier to uniform reversal by the tetragonal structure, in meV per formula unit": {"r²SCAN+rVV10": 0.1, "PBEsol": 1.1, "LDA": 3.1, "HSE06": 1.8, "methods_agree_on_the_sign": "too close to tell among these, but there is no value in r²SCAN"}, "the barrier to uniform reversal with the layers changing roles, in meV per formula unit": "Not compared, as the two cases' bands pass by different structures halfway.", "the barrier to uniform reversal across the cation planes, in meV per formula unit": {"r²SCAN+rVV10": 0.6, "r²SCAN": 3.3, "PBEsol": 0.6, "LDA": -3.0, "HSE06": 4.1, "methods_agree_on_the_sign": "no"}, "the barrier on the lowest free path found, in meV per formula unit": {"r²SCAN+rVV10": -10.7, "r²SCAN": -16.9, "PBEsol": -10.6, "LDA": -5.4, "HSE06": -18.2, "methods_agree_on_the_sign": "yes", "note": "The other case's record lists a doubt on this. The two paths lead to different reversed states, by different routes, which the methods can rank differently."}, "the polarisation that reverses by the tetragonal structure, in μC/cm²": {"r²SCAN+rVV10": -3.0, "r²SCAN": -3.4, "PBEsol": -2.9, "LDA": -2.5, "methods_agree_on_the_sign": "yes"}, "the polarisation that reverses across the cation planes, in μC/cm²": {"r²SCAN+rVV10": 0.8, "r²SCAN": 1.1, "PBEsol": 0.7, "LDA": 0.2, "methods_agree_on_the_sign": "too close to tell"}}, "r²SCAN+rVV10_structure_at_the_top_with_the_layers_changing_roles": {"cell_A": [[10.594, 0.0, 0.0], [0.0, 10.169, 0.0], [-0.598, 0.023, 10.18]], "fractional_positions": {"Y": "0.0049 0.0084 0.0097; 0.2373 0.5065 0.2653", "Hf": "0.0251 0.0109 0.5004; 0.9833 0.2507 0.2594; 0.9783 0.2584 0.7668; 0.0083 0.5128 0.0043; 0.0234 0.5110 0.5030; 0.9848 0.7440 0.2549; 0.9810 0.7560 0.7640; 0.2348 0.0025 0.2640; 0.2281 0.9879 0.7631; 0.2512 0.2282 0.9870; 0.2749 0.2375 0.5036; 0.2296 0.4962 0.7629; 0.2565 0.7378 0.0040; 0.2756 0.7413 0.5043; 0.5067 0.0163 0.0073; 0.5289 0.0101 0.5060; 0.5053 0.2448 0.2678; 0.4830 0.2614 0.7683; 0.5068 0.5153 0.0015; 0.5221 0.5168 0.4990; 0.4847 0.7513 0.2567; 0.4804 0.7587 0.7674; 0.7400 0.0027 0.2557; 0.7338 0.9877 0.7709; 0.7576 0.2401 0.0043; 0.7774 0.2359 0.5047; 0.7311 0.5057 0.2561; 0.7303 0.4953 0.7609; 0.7582 0.7357 0.0014; 0.7766 0.7397 0.5002", "O": "0.1512 0.1420 0.1303; 0.1172 0.1437 0.3764; 0.1763 0.1155 0.6189; 0.1110 0.1387 0.8689; 0.0708 0.3964 0.1655; 0.1709 0.3953 0.4338; 0.0664 0.4025 0.6757; 0.1581 0.3943 0.9250; 0.1269 0.6491 0.1216; 0.1167 0.6440 0.3781; 0.1687 0.6233 0.6211; 0.1042 0.6298 0.8719; 0.0702 0.9052 0.1913; 0.1848 0.9055 0.4285; 0.0681 0.8977 0.6671; 0.1501 0.8805 0.9104; 0.3948 0.1524 0.1232; 0.3737 0.1125 0.3753; 0.4299 0.1385 0.6198; 0.3559 0.1090 0.8737; 0.4118 0.3634 0.3942; 0.3182 0.3497 0.6744; 0.4008 0.3579 0.9285; 0.3858 0.6142 0.1251; 0.3741 0.6224 0.3811; 0.4191 0.6290 0.6251; 0.3555 0.6158 0.8756; 0.3182 0.8549 0.1665; 0.4307 0.8561 0.4187; 0.3230 0.8529 0.6701; 0.4036 0.8594 0.9226; 0.6405 0.1395 0.1307; 0.6252 0.1381 0.3817; 0.6784 0.1144 0.6244; 0.6032 0.1365 0.8800; 0.5533 0.4071 0.1693; 0.6678 0.3926 0.4135; 0.5666 0.3996 0.6662; 0.6500 0.3924 0.9169; 0.6340 0.6399 0.1260; 0.6171 0.6426 0.3744; 0.6683 0.6195 0.6172; 0.6073 0.6371 0.8745; 0.5643 0.9114 0.1745; 0.6814 0.8990 0.4175; 0.5711 0.8968 0.6714; 0.6485 0.8932 0.9252; 0.8829 0.1220 0.1349; 0.8690 0.1054 0.3803; 0.9270 0.1343 0.6209; 0.8502 0.1207 0.8732; 0.8114 0.3530 0.1702; 0.9231 0.3516 0.4187; 0.8178 0.3528 0.6687; 0.9035 0.3585 0.9226; 0.8830 0.6110 0.1242; 0.8651 0.6065 0.3736; 0.9178 0.6286 0.6214; 0.8550 0.6109 0.8745; 0.8181 0.8473 0.1692; 0.9323 0.8458 0.4231; 0.8191 0.8506 0.6683; 0.8912 0.8538 0.9109"}}, "notes_on_the_results": {"doubts": ["In r²SCAN the band by the tetragonal structure settled on another way than in r²SCAN+rVV10, so its top (65.4 meV per formula unit) isn't counted as this route's barrier.", "In PET-MAD the free path passes through a structure 38 meV per formula unit below both polar states. The barrier that is given counts from the start, and the climb out of that structure is larger."]}, "run_times": ["tighter r²SCAN+rVV10 relaxations of the phases in our DFT code, 6 runs (95 atoms): 71 to 303 s each on 8 vCPUs (AMD EPYC 9755, Intel Xeon).", "one route's r²SCAN+rVV10 relaxations and elastic bands in our DFT code, with starts and steps from PET-MAD, 3 runs (95 atoms): 931 to 1,236 s each on 8 vCPUs (AMD EPYC 9755).", "a search for paths with PET-MAD, and its r²SCAN+rVV10 saddles in our DFT code, 2 runs (95 atoms): 921 to 1,549 s each on 16 vCPUs (Intel Xeon 6975P-C).", "r²SCAN+rVV10 single points in our DFT code, with a search for lower electronic states and Bader charges (95 atoms): 2,563 s on 8 vCPUs (Intel Xeon 6975P-C).", "the phases, bands and saddle relaxed again in r²SCAN, in our DFT code, with steps from PET-MAD (95 atoms): 6,939 s on 8 vCPUs (AMD EPYC 9755).", "tighter r²SCAN relaxations of the phases in our DFT code (95 atoms): 414 s on 8 vCPUs (AMD EPYC 9755).", "r²SCAN single points in our DFT code, with a search for lower electronic states (95 atoms): 956 s on 8 vCPUs (AMD EPYC 9755).", "the phases, bands and saddle relaxed again in PBEsol, in our DFT code, with steps from PET-MAD (95 atoms): 1,733 s on 8 vCPUs (AMD EPYC 9755).", "tighter PBEsol relaxations of the phases in our DFT code (95 atoms): 269 s on 8 vCPUs (AMD EPYC 9755).", "PBEsol single points in our DFT code, with a search for lower electronic states (95 atoms): 245 s on 8 vCPUs (AMD EPYC 9755).", "the phases, bands and saddle relaxed again in LDA, in our DFT code, with steps from PET-MAD (95 atoms): 2,013 s on 8 vCPUs (AMD EPYC 9755).", "tighter LDA relaxations of the phases in our DFT code (95 atoms): 316 s on 8 vCPUs (AMD EPYC 9755).", "LDA single points in our DFT code, with a search for lower electronic states (95 atoms): 205 s on 8 vCPUs (AMD EPYC 9755).", "HSE06 single points in our DFT code, with a search for lower electronic states, 2 runs (95 atoms): 62 to 81 s each on one H100.", "r²SCAN+rVV10 single points in our DFT code, with a search for lower electronic states and Berry phases (95 atoms): 3,019 s on 8 vCPUs (Intel Xeon 6975P-C).", "r²SCAN single points in our DFT code, with a search for lower electronic states and Berry phases (95 atoms): 3,748 s on 8 vCPUs (AMD EPYC 9755).", "PBEsol single points in our DFT code, with a search for lower electronic states and Berry phases (95 atoms): 772 s on 8 vCPUs (AMD EPYC 9755).", "LDA single points in our DFT code, with a search for lower electronic states and Berry phases (95 atoms): 875 s on 8 vCPUs (Intel Xeon 6975P-C)."]}